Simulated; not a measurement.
{"formula": "Na6PdF12", "space_group": "P-1", "property": "magnetic ground state among collinear orders", "method": {"name": "r²SCAN", "program": "dft", "known_error": "On insulators without a U in our tests, it told rightly whether a magnet has a net moment or is an antiferromagnet in 124 of 135, missed measured ordered moments by 0.4 μB on average, and gave an order to 9 of 22 that really have none. Its competing phases and elements may have used any of our builds. Put on one zero, their energies agreed within 0.13 meV per atom in nine of ten, but about one magnetic run in fifty ended in another state."}, "notes": ["The moments are spins alone, and a site's is that within a sphere whose radius is about 0.4 of its atom's shortest bond.", "A label such as F3 counts that element's sites, in the structure's order.", "Where the moments lie on non-metals, the gap in r²SCAN can be far narrower than a hybrid functional's."], "caution": "Some of these results are doubtful; see the notes after them.", "values": {"magnetic_order": "antiferromagnetic", "kind_of_order_is_decided_in_this_method": false, "net_moment_μB_per_formula_unit": 0.0, "site_moments_μB": {"F3": [0.48, -0.48], "F5": [0.08, -0.08], "F6": [0.43, -0.43]}, "list_of_orders_from_another_structure_or_filling": [{"order": "parallel spins", "energy_meV_per_magnetic_atom": 0}, {"order": "spins opposed in 1/3 of the F–F pairs at 2.82 Å and 2/3 at 3.66 Å", "energy_meV_per_magnetic_atom": 7.6}, {"order": "spins opposed in 2/3 of the F–F pairs at 2.82 Å and 2/3 at 3.66 Å", "energy_meV_per_magnetic_atom": 17.1}, {"order": "spins opposed in all of the F–F pairs at 2.82 Å and none at 3.66 Å", "energy_meV_per_magnetic_atom": 27}]}, "structure": {"cell": {"a": 6.347, "b": 6.42, "c": 6.508, "alpha": 101.87, "beta": 93.74, "gamma": 99.65}, "sites": [["Na", "2i", 0.1613, 0.2822, 0.6085], ["Na", "2i", 0.3041, 0.6002, 0.1259], ["Na", "2i", 0.3821, 0.8286, 0.7068], ["Pd", "1a", 0, 0, 0], ["F", "2i", 0.0321, 0.9365, 0.7034], ["F", "2i", 0.0432, 0.2964, 0.9763], ["F", "2i", 0.1293, 0.5619, 0.4386], ["F", "2i", 0.3, 0.9966, 0.0506], ["F", "2i", 0.4103, 0.5325, 0.8024], ["F", "2i", 0.4726, 0.1449, 0.5943]], "relaxed_in": "r²SCAN", "starting_structure": "a calculated one from the Alexandria database"}, "ground_state": {"method": "r²SCAN", "program": "dft", "energy_above_hull_meV_per_atom": 30}, "notes_on_the_results": {"notes": ["By their coarse meshes of k-points, the list's energies can be several meV off.", "The runs in the list of orders had another structure, spin state or filling of the orbitals than the ground state, so their energies don't measure the coupling of its spins.", "The crystal's relaxation began in space group R-3 with 19 atoms in the primitive cell, and didn't keep that symmetry.", "The magnetic order is undecided, since the lowest states are too close to rank with confidence. One of them has a net moment of 2.0 μB per formula unit, and the values are for another. Spins are parallel out to 3.90 Å, and opposed in all of the F3–F6 pairs at 3.97 Å and in all at 4.55 Å. The spins form alternating (1 −1 1) layers, 4.0 Å apart.", "No state is clearly lower than this one, of those found from 13 collinear starts. The list's distances and energies, per magnetic atom, are from rougher runs with fewer k-points, on the structure to which parallel spins first relaxed. The order that ends lowest has none at 2.82 Å and all at 3.66 Å opposed. With the two compared states relaxed and with the full k-points, this state lies 0.1 meV per magnetic atom above parallel spins. That is within these runs' error. The list leaves out further states, from +47 up. The atoms that count as magnetic here are 1/3 of the F.", "This order ends lower than any in the list, after a relaxation that strains the crystal by up to 5.7% and shifts atoms by up to 0.24 Å.", "Parallel spins gain 79 meV per magnetic atom when they are relaxed from this order's own structure. The comparison of the orders is with that state."]}}